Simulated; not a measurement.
{"formula": "C10H4Br4N2", "space_group": "P-1", "property": "effective masses", "method": {"name": "r²SCAN+rVV10 without spin–orbit coupling or phonons, as the bare bands' conductivity masses, averaged over each edge's carriers at 300 K", "program": "The DFT code and BoltzTraP2 26.3.1"}, "notes": ["A carrier's mass is the harmonic mean over directions.", "The distance to the next band is the least at one k-point, among the states within 0.1 eV of the edge.", "Coordinates of k are in the reciprocal axes of the conventional cell.", "The remaining notes are on the crystal's structure and ground state.", "In a crystal of molecules, the gap in r²SCAN+rVV10 was typically 35 to 45% narrower than by G₀W₀ in our tests."], "caution": "Some of these results are doubtful; see the notes after them.", "structure": {"cell": {"a": 7.388, "b": 7.887, "c": 10.969, "alpha": 96.4, "beta": 105.55, "gamma": 95.65}, "sites": [["C", "2i", 0.0032, 0.2118, 0.2624], ["C", "2i", 0.0268, 0.6343, 0.7867], ["C", "2i", 0.1298, 0.4683, 0.199], ["C", "2i", 0.1524, 0.9025, 0.7156], ["C", "2i", 0.1875, 0.1695, 0.2953], ["C", "2i", 0.188, 0.8937, 0.596], ["C", "2i", 0.2727, 0.028, 0.8098], ["C", "2i", 0.332, 0.2817, 0.2783], ["C", "2i", 0.4118, 0.1363, 0.7826], ["C", "2i", 0.4302, 0.1129, 0.6595], ["H", "2i", 0.2171, 0.0535, 0.3372], ["H", "2i", 0.4774, 0.2542, 0.3039], ["H", "2i", 0.4622, 0.8066, 0.3665], ["H", "2i", 0.5046, 0.2347, 0.855], ["N", "2i", 0.3032, 0.4285, 0.2303], ["N", "2i", 0.3207, 0.9913, 0.5674], ["Br", "2i", 0.0358, 0.7233, 0.4611], ["Br", "2i", 0.0978, 0.6786, 0.1321], ["Br", "2i", 0.2503, 0.0501, 0.978], ["Br", "2i", 0.2719, 0.5682, 0.8254]], "relaxed_in": "r²SCAN+rVV10", "starting_structure": "a measured one from the Crystallography Open Database"}, "values": {"electron_mass_mₑ": 8.2, "electron_masses_by_direction_mₑ": {"at 6° from a": 4.3, "at 10° from the normal to the ab plane": 13, "at 4° from the normal to the ac plane": 17}, "electron_density_of_states_mass_mₑ": 9.5, "effective_density_of_conduction_states_at_300_K_per_cm3": 7.3e+20, "conduction_bottom_at": "zone-boundary point k = (0, 0.5, 0)", "distance_to_the_next_conduction_band_eV": 0.0, "hole_mass_mₑ": 3.4, "hole_masses_by_direction_mₑ": {"at 26° from [011]": 2.5, "at 9° from the normal to the bc plane": 3.0, "at 7° from [01−1]": 6.5}, "hole_density_of_states_mass_mₑ": 3.1, "effective_density_of_valence_states_at_300_K_per_cm3": 1.4e+20, "valence_top_at": "zone-boundary point k = (−0.5, 0.5, 0.5)", "distance_to_the_next_valence_band_eV": 0.05}, "ground_state": {"method": "r²SCAN+rVV10", "program": "dft", "energy_above_hull_meV_per_atom": 313, "magnetic_order": "none"}, "notes_on_the_results": {"notes": ["HSE06 puts the conduction bottom near k = (0.1, −0.11, 0.34), so the electrons' masses may differ from these."], "on_the_method": {"known_error": "We have no test on crystals of molecules or on bands as narrow as its electrons' and holes', whose masses depend strongly on the functional, and whose real carriers often hop as small polarons."}}, "run_times": {"this_property": ["r²SCAN+rVV10 single point with band energies, 6 runs (40 atoms, 18 k-points): from 7 s (bands at 1 k-point) to 50 s (bands at 320 k-points) on 16 vCPUs (AMD EPYC), summing to 2.7 min.", "BoltzTraP2, band interpolation and Boltzmann transport (40 atoms, 12 bands, 428 irreducible k-points): 6 s on 4 vCPUs (AMD EPYC).", "Together these used 43 vCPU-minutes."]}}